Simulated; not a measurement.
{"formula": "Mg(BH4)2", "space_group": "P4_2nm", "property": "dielectric response", "method": {"name": "r²SCAN perturbation theory, at 0 K", "program": "dft", "known_error": "In our tests against measurements, in r²SCAN, electronic permittivities of main-group and closed-shell compounds were typically 4% too high (65 crystals)."}, "notes": ["Harmonic stretches of bonds to H lie several per cent above the real ones.", "The indices and the reflectance, at normal incidence, hold well below the gap and above the vibrations, and the polarisability is by Clausius and Mossotti's relation. A single permittivity is a mean over directions, and the single index and the reflectance follow from the mean electronic permittivity. The principal indices are listed lowest first, and the birefringence is their spread.", "Tensors have x along a and y in the plane of a and b, and a Born tensor is that of the atom at its site's listed position, with a row for each direction of the field. An element's sites are numbered in the structure's order.", "The listed frequencies are harmonic, at Γ and transverse, with each degenerate set given once, and a negative one is imaginary. Stability away from Γ wasn't calculated.", "The remaining notes are on the crystal's structure and ground state.", "The gap in r²SCAN is typically 20 to 30% too narrow, by our tests."], "values": {"static_permittivity": null, "electronic_permittivity": 2.62, "ionic_permittivity": null, "refractive_index": 1.62, "principal_refractive_indices": [1.609, 1.623, 1.623], "birefringence": 0.014, "reflectance_below_the_gap": 0.056, "electronic_polarisability_Å3_per_formula_unit": 7.87, "static_permittivity_tensor": null, "electronic_permittivity_tensor": [[2.63, 0, 0], [0, 2.63, 0], [0, 0, 2.59]], "born_charges_e": [{"site": "Mg", "mean": 2.0, "tensor": [[2.01, 0.04, 0], [0.04, 2.01, 0], [0, 0, 1.99]]}, {"site": "B", "mean": 0.09, "tensor": [[0.1, 0.01, -0.03], [0.01, 0.1, -0.03], [-0.01, -0.01, 0.06]]}, {"site": "H1", "mean": -0.27, "tensor": [[-0.15, -0.07, -0.11], [-0.07, -0.15, -0.11], [-0.05, -0.05, -0.5]]}, {"site": "H2", "mean": -0.28, "tensor": [[-0.34, -0.27, 0], [-0.27, -0.34, 0], [-0.03, -0.03, -0.16]]}, {"site": "H3", "mean": -0.27, "tensor": [[-0.45, 0, -0.17], [-0.04, -0.16, -0.06], [-0.2, -0.04, -0.2]]}], "infrared_active_frequencies_cm-1": [-93, 140, 163, 207, 241, 288, 373, 412, 497, 536, 1076, 1087, 1125, 1185, 1244, 1260, 1386, 1399, 2379, 2394, 2408, 2444, 2459, 2525, 2535], "permittivity_that_each_adds": null, "other_optical_frequencies_cm-1": [-197, -161, 94, 227, 235, 294, 459, 488, 507, 570, 1088, 1120, 1122, 1176, 1195, 1267, 1395, 2387, 2445, 2454, 2473, 2551], "highest_polar_longitudinal_frequency_cm-1": 2540}, "structure": {"cell": {"a": 5.79, "c": 5.61}, "sites": [["Mg", "2a", 0, 0, 0], ["B", "4c", 0.2358, 0.2358, 0.2617], ["H", "4c", 0.2253, 0.2253, 0.4759], ["H", "4c", 0.3751, 0.3751, 0.185], ["H", "8d", 0.0476, 0.2986, 0.1888]], "relaxed_in": "r²SCAN", "starting_structure": "a calculated one from the Materials Project"}, "ground_state": {"method": "r²SCAN", "program": "dft", "energy_above_hull_meV_per_atom": 31, "magnetic_order": "none"}, "notes_on_the_results": {"notes": ["The static permittivity is too unsure to count as a result. A vibration at Γ is imaginary, at 197i cm⁻¹, so in r²SCAN the crystal would distort, unless zero-point motion or heat holds it. The ions' response holds only at a minimum. Moving the atoms along the vibration at 197i cm⁻¹ would lower the space group to P4_2. From the electrons and the real vibrations alone, the static permittivity would be 5.79 in the plane of a and b and 4.51 along c, with a mean of 5.36. That leaves out a polar vibration that came out imaginary or at zero, so a real crystal's value may be far higher for a field along that vibration's dipole.", "The lowest optical vibration's kinetic energy is 92% H, and the highest one's 91% H.", "By site, the lowest vibration's kinetic energy is 45% H3, 34% H2 and 12% H1.", "The remaining notes are on the crystal's structure and ground state.", "The crystal lies 31 meV per atom above another structure of this formula, one from the Materials Project in space group I-4m2."]}, "run_times": {"this_property": ["r²SCAN DFPT Γ-point phonons, permittivity and Born charges with their ground state (22 atoms, 48 k-points, further k-points of its own for the field's response): 31 s on 16 vCPUs (AMD EPYC)."]}}